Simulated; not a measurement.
{"formula": "Sr2Cu(SeO3)3", "space_group": "P-1", "property": "relaxed structure and formation energy", "method": {"name": "r²SCAN", "program": "dft", "known_error": "On oxides and halides in our tests, it missed measured formation enthalpies by 0.07 eV per atom and volumes by 1% on average. Its competing phases and elements may have used any of our builds. Put on one zero, their energies agreed within 0.13 meV per atom in nine of ten, but about one magnetic run in fifty ended in another state."}, "notes": ["A learned potential took the relaxation's first steps, and DFT finished it. No distortion of lower symmetry was looked for, except any that an order of spins or orbitals brings, so the crystal may be unstable against one.", "The hull is built from a list of measured and predicted phases of these elements, in the same method. Most of those were relaxed by a learned potential and then loosely by DFT, which in a few left the potential's cell as it was.", "In our tests the cohesive energies of 22 transition metals missed by 0.4 eV per atom on average, and a compound carries its elements' errors in proportion.", "A label such as Sr1 counts that element's sites, in the structure's order.", "The formation energy is relative to fcc Sr (ferromagnetic in r²SCAN, unlike the real metal; the moments lower that metal by about 8 meV per Sr atom), fcc Cu, trigonal Se and O₂ molecules.", "Our list of phases has no other structure of this formula, so none was compared.", "r²SCAN binds monovalent Cu in oxides too weakly against divalent Cu and the metal, by about 0.1 eV for each Cu atom in our test against measurement. So it makes Cu₂O unstable against CuO and Cu, though the real one is stable.", "Its gap is called direct or indirect in the zone of the magnetic cell, which is twice as large as the crystal's primitive cell and folds its bands.", "r²SCAN can choose the wrong magnetic order, or give one to a crystal that really has none."], "caution": "Some of these results are doubtful; see the notes after them.", "values": {"formation_energy_eV_per_atom": -1.639, "energy_above_hull_meV_per_atom": 3, "cohesive_energy_eV_per_atom": 4.35, "band_gap_eV": 1.48, "gap_is_direct": true, "least_direct_gap_eV": 1.48, "density_g_per_cm3": 4.59, "volume_Å3_per_atom": 14.96, "magnetic_order": "antiferromagnetic", "kind_of_order_is_decided_in_this_method": true, "net_moment_μB_per_formula_unit": 0.0, "dimensions_of_bonding": 3, "is_polar": false, "nearest_neighbours_Å": {"Se–O": 1.68, "Cu–O": 1.96, "Sr–O": 2.53}, "neighbours": {"Sr1 and Sr2": "8 O at 2.53 to 2.86 Å [more O from 3.47 Å]", "Cu": "6 O (5 at 1.96 to 2.22 and 1 at 2.70 Å)", "Se1, Se2 and Se3": "3 O at 1.68 to 1.75 Å [SeO₃ trigonal pyramid]", "O1": "1 Se at 1.70 Å and 3 Sr (2 at 2.68 and 1 at 2.70 Å)", "O2 and O8": "1 Se at 1.68 Å and 2 Sr at 2.53 to 2.62 Å", "O3 and O4": "1 Se at 1.74 to 1.75 Å, 1 Cu at 2.00 to 2.01 Å (Se–O–Cu 108 to 111°) and 2 Sr at 2.69 to 2.86 Å", "O5": "1 Se at 1.69 Å, 1 Cu at 2.22 Å (Se–O–Cu 135°) and 1 Sr at 2.54 Å", "O6 and O9": "1 Se at 1.71 Å, 1 Cu at 1.96 to 1.97 Å (Se–O–Cu 123 to 135°) and 1 Sr at 2.54 to 2.57 Å", "O7": "1 Se at 1.69 Å, 2 Sr at 2.62 and 2.77 Å and 1 Cu at 2.70 Å"}, "shortest_distances_of_other_pairs_Å": {"Cu–Se": 3.02, "Sr–Cu": 3.64}, "lowest_mixture_of_other_formulas": [{"formula": "SrCu(SeO3)2", "space_group": "C2/c", "share_of_atoms": 0.667, "formation_energy_eV_per_atom": -1.437, "structure_is_from": "the Materials Project"}, {"formula": "SrSeO3", "space_group": "P2_1/m", "share_of_atoms": 0.333, "formation_energy_eV_per_atom": -2.052, "structure_is_from": "the Materials Project"}], "energy_above_that_mixture_meV_per_atom": 3}, "structure": {"cell": {"a": 7.206, "b": 7.774, "c": 8.646, "alpha": 102.58, "beta": 105.24, "gamma": 96.37}, "sites": [["Sr", "2i", 0.1223, 0.4858, 0.3066], ["Sr", "2i", 0.2594, 0.911, 0.1088], ["Cu", "2i", 0.4122, 0.6588, 0.7511], ["Se", "2i", 0.1328, 0.9183, 0.7031], ["Se", "2i", 0.2741, 0.3677, 0.912], ["Se", "2i", 0.3982, 0.2024, 0.5305], ["O", "2i", 0.0164, 0.1303, 0.183], ["O", "2i", 0.0309, 0.2945, 0.8529], ["O", "2i", 0.1598, 0.7025, 0.6157], ["O", "2i", 0.2717, 0.591, 0.9067], ["O", "2i", 0.3152, 0.399, 0.5597], ["O", "2i", 0.3331, 0.3794, 0.1194], ["O", "2i", 0.3469, 0.9937, 0.8559], ["O", "2i", 0.3764, 0.7525, 0.3337], ["O", "2i", 0.4422, 0.1847, 0.3431]], "relaxed_in": "r²SCAN", "before_relaxation": {"source": "a calculated one from the Materials Project", "space_group": "P-1", "cell": {"a": 7.329, "b": 7.894, "c": 8.778, "alpha": 102.26, "beta": 105.35, "gamma": 96.67}, "sites": [["Sr", "2i", 0.1244, 0.4844, 0.3074], ["Sr", "2i", 0.2589, 0.9099, 0.1092], ["Cu", "2i", 0.4144, 0.6589, 0.7524], ["Se", "2i", 0.1348, 0.9182, 0.7046], ["Se", "2i", 0.2732, 0.3687, 0.9132], ["Se", "2i", 0.3999, 0.2021, 0.53], ["O", "2i", 0.0154, 0.1293, 0.182], ["O", "2i", 0.0291, 0.2986, 0.8514], ["O", "2i", 0.1616, 0.7017, 0.6191], ["O", "2i", 0.2767, 0.5934, 0.9098], ["O", "2i", 0.3155, 0.3973, 0.5577], ["O", "2i", 0.329, 0.377, 0.1206], ["O", "2i", 0.3474, 0.9982, 0.8582], ["O", "2i", 0.3747, 0.7517, 0.3334], ["O", "2i", 0.4425, 0.1815, 0.3413]]}}, "notes_on_the_results": {"notes": ["Through its 8 O, Sr1 shares edges with 3 Sr, 2 Cu and 2 Se, and corners with 1 Sr, 1 Cu and 4 Se. Through its 8 O, Sr2 shares edges with 4 Sr, 2 Cu and 1 Se, and corners with 1 Sr and 6 Se. Through its 6 O, Cu shares edges with 4 Sr and 1 Se, and corners with 1 Sr and 4 Se. Through its 3 O, Se1 shares edges with 2 Sr and 1 Cu, and corners with 3 Sr. Through its 3 O, Se2 shares an edge with 1 Sr, and corners with 3 Sr and 2 Cu. Through its 3 O, Se3 shares corners with 4 Sr and 2 Cu.", "Without a U, the gap in r²SCAN of a compound with moments on an open d shell can be several times too narrow."]}, "run_times": {"relaxation_and_ground_state": ["The learned potential PET-MAD, first guess at the structure, which DFT may not use (30 atoms): 14 s on 4 vCPUs (AMD EPYC).", "r²SCAN single point, 27 runs: from 8 s (30 atoms, 36 k-points, light settings) to 60 s (60 atoms, 60 k-points, spin-polarised) on 16 vCPUs (AMD EPYC), summing to 11 min.", "r²SCAN relaxation (30 atoms, 36 k-points, spin-polarised, 8 steps): 35 s on 16 vCPUs (AMD EPYC).", "r²SCAN single point with band energies, 2 runs (60 atoms, 60 k-points, spin-polarised): 3.0 min (bands at 89 k-points) and 3.6 min (bands at 84 k-points) on 16 vCPUs (AMD EPYC).", "Together these used 4.8 vCPU-hours."]}}